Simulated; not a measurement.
{"formula": "Y2Ir5Ga4", "space_group": "Fmmm", "property": "electric field gradients and quadrupole couplings", "method": {"name": "r²SCAN", "program": "dft", "known_error": "These runs use's own PAW data, which differ from the ground state's."}, "notes": ["The gradients are for atoms at rest. Vzz is the tensor's principal value of largest size. A coupling is the size of eQVzz/h, for the isotope's tabulated quadrupole moment Q (Stone, IAEA, INDC(NDS)-0833, 2021). A site's number counts its element's sites in the structure's order.", "Spin–orbit coupling is left out, which can move the gradients at and beside Ir. In our tests it moved some heavy elements' by next to nothing, and Bi's in Bi₂Se₃ by over half."], "caution": "Some of these results are doubtful; see the notes after them.", "values": {"sites": {"Y": {"Vzz_1e21_V_per_m2": 4.38, "asymmetry": 0.92}, "Ir1": {"Vzz_1e21_V_per_m2": -11.7, "asymmetry": 0.04, "Vzz_axis": "along b", "isotope": "191Ir", "quadrupole_coupling_size_MHz": 230, "highest_NQR_line_MHz": 115}, "Ir2": {"Vzz_1e21_V_per_m2": -25.0, "asymmetry": 0.64, "Vzz_axis": "towards a neighbouring Ir", "isotope": "191Ir", "quadrupole_coupling_size_MHz": 492, "highest_NQR_line_MHz": 262}, "Ir3": {"Vzz_1e21_V_per_m2": -33.7, "asymmetry": 0.44, "Vzz_axis": "along a", "isotope": "191Ir", "quadrupole_coupling_size_MHz": 666, "highest_NQR_line_MHz": 344}, "Ga": {"Vzz_1e21_V_per_m2": -11.3, "asymmetry": 0.71, "isotope": "69Ga", "quadrupole_coupling_size_MHz": 46.7, "highest_NQR_line_MHz": 25.2}}}, "structure": {"cell": {"a": 5.614, "b": 9.458, "c": 14.898}, "sites": [["Y", "8i", 0, 0, 0.3803], ["Ir", "4a", 0, 0, 0], ["Ir", "8e", 0.25, 0.25, 0], ["Ir", "8f", 0.25, 0.25, 0.25], ["Ga", "16m", 0, 0.1562, 0.131]], "relaxed_in": "r²SCAN", "starting_structure": "a calculated one from the Alexandria database"}, "ground_state": {"method": "r²SCAN", "program": "dft", "energy_above_hull_meV_per_atom": 75, "magnetic_order": "none"}, "notes_on_the_results": {"notes": ["By Löwdin's projections in the DFT code, Ir1's d orbitals hold 8.05 electrons, and dxy + dx²−y² − (dxz + dyz)/2 − dz² is +0.18, with z along the axis of Vzz; Ir2's d orbitals hold 8.10 electrons, and dxy + dx²−y² − (dxz + dyz)/2 − dz² is +0.16, with z along the axis of Vzz; Ir3's d orbitals hold 8.17 electrons, and dxy + dx²−y² − (dxz + dyz)/2 − dz² is +0.19, with z along the axis of Vzz. These counts move charge from anions to cations, so they compare only between sites with like neighbours, and to about 0.03 electron. A positive imbalance makes Vzz more positive, but uneven p orbitals, which aren't counted, often outweigh it.", "The gradient at Ir1, Ir2 and Ir3 is less sure than the known error says.", "At Y and Ga, a coarser mesh of k-points may change the gradient by up to a quarter, or by 0.04 × 10²¹ V/m² where it is small.", "Where the asymmetry is near 1, Vzz's sign and axis say little."]}, "run_times": {"this_property": ["r²SCAN single point with electric field gradients (11 atoms, 980 k-points): 89 s on 4 vCPUs (Intel Xeon).", "r²SCAN single point with electric field gradients on a coarser k-mesh as a check (11 atoms, 448 k-points): 58 s on 4 vCPUs (Intel Xeon).", "r²SCAN single point (11 atoms, 448 k-points): 90 s on 4 vCPUs (Intel Xeon).", "Together these used 16 vCPU-minutes."]}}